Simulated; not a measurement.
{"formula": "BiO2", "space_group": "I4_1/amd", "property": "band gap", "method": {"name": "HSE06, without phonons or spin–orbit coupling, but for the values that name the coupling", "program": "dft", "known_error": "In our tests HSE06 closed several narrow gaps, of up to 0.3 eV, and an optical one of 0.75 eV. A zero can also be false where the real crystal has a lower symmetry."}, "notes": ["The calculation keeps the crystal's symmetry, so it could miss a gap that needs orbitals or charges to order, or atoms to pair."], "caution": "The crystal's structure or ground state is in some doubt; see the notes after the results.", "structure": {"origin_choice": 2, "cell": {"a": 4.241, "c": 11.665}, "sites": [["Bi", "4a", 0, 0.75, 0.125], ["O", "8e", 0, 0.25, 0.0699]], "relaxed_in": "r²SCAN", "starting_structure": "a calculated one from the Alexandria database"}, "values": {"band_gap_eV": 0.0, "band_gap_with_spin_orbit_eV": 0.0}, "measured": ["Measured on Bi2O4 (monoclinic, C2/c): optical gap 2.0 eV (powder, UV-Vis diffuse reflectance).", "Measured on BiO2 (C2/c): optical gap 2.0 eV (at an unstated temperature)."], "ground_state": {"method": "r²SCAN", "program": "dft", "energy_above_hull_meV_per_atom": 124, "band_gap_eV": 0.0, "band_gap_with_spin_orbit_eV": 0.0, "magnetic_order": "none"}, "notes_on_the_results": {"notes": ["When HSE06 is made self-consistent with spin–orbit coupling, there is still no gap.", "The remaining notes are on the crystal's structure and ground state.", "The crystal lies 124 meV per atom above another structure of this formula, a measured one (COD 9009765) in space group C2/c.", "By the formula's charges, its Bi has a partly filled s shell, so in the real crystal those ions may split into two valences and open a gap. In our tests BaBiO₃, SrBiO₃ and BiO₂ were metals with one Bi site, but had gaps in lower forms with two."]}, "run_times": {"this_property": ["HSE06 single point with band energies (6 atoms, 147 k-points, bands at 7 k-points): 13 s on 16 vCPUs (AMD EPYC).", "r²SCAN+SOC single point with band energies (6 atoms, 243 k-points, with a search for the band edges over many further k-points): 6 s on 16 vCPUs (AMD EPYC).", "HSE06+SOC single point with band energies (6 atoms, 147 k-points, bands at 3 k-points): 57 s on 16 vCPUs (AMD EPYC).", "Together these used 20 vCPU-minutes."]}}